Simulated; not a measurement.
{"formula": "La2Ni3IrSb4", "space_group": "P-4m2", "property": "orbital make-up of the electronic states", "method": {"name": "r²SCAN, with Löwdin's projections of the states", "program": "our DFT code", "known_error": "In our tests on 61 crystals, our DFT code and VASP agreed within 0.05 eV on a centre and 1 point on a share nine times in ten, but another choice of orbitals often changes a share by 10 to 60% of itself, and typically moves a centre by 0.1 eV, or by 0.3 for an early metal's d and 0.7 for a metal's p."}, "notes": ["Our DFT code projects the states on free atoms' orbitals, made orthogonal by Löwdin's method, and our own script averages over energy, so counts and shares are approximate.", "A shell's centre is the mean energy of the middle 80% of its filled states, over all its element's atoms, and its marks are the means around their 10% and 90% points. Its count includes its share of the bonds, so a formally empty shell has one too.", "Energies are from the Fermi level, and states are counted down to −12 eV, or −17 for La 5d, Sb 5s and Sb 5p. A shell may have gaps between its marks, so its centre is a mean and needn't be a level. Weight in a distant band can pull a mark far out, and the centre too.", "Densities of states are of both spins, and are converged to about 5%, except beside narrow peaks and in dips. Those at the Fermi level are averaged over about 0.1 eV, so beside a steep edge they take in its tail.", "The rest of the states lies in shells that aren't named, such as most elements' outer s, or in no orbital, as between the atoms. Most metals' empty p shells aren't projected on, so their neighbours' counts and shares take in part of that weight.", "The d shell of La is wide enough to take in part of the neighbours' states, so its weight in the filled states and at the Fermi level can be too high.", "The f shell of La is empty in the free atom, so its count is mixed in from other states, and its weight in the filled states and at the Fermi level depends much on the projection.", "These states are calculated without spin–orbit coupling, which would split Ir 5d and Sb 5p."], "structure": {"cell": {"a": 4.53, "c": 10.081}, "sites": [["La", "2g", 0, 0.5, 0.2422], ["Ni", "1a", 0, 0, 0], ["Ni", "2g", 0, 0.5, 0.6176], ["Ir", "1b", 0.5, 0.5, 0], ["Sb", "1c", 0.5, 0.5, 0.5], ["Sb", "1d", 0, 0, 0.5], ["Sb", "2g", 0, 0.5, 0.8673]], "relaxed_in": "r²SCAN", "starting_structure": "a calculated one from the Alexandria database"}, "values": {"filled_shells": {"La 5d": {"electrons_per_atom": 2.3, "centre_eV": -2.79, "lower_mark_eV": null, "upper_mark_eV": -0.4}, "La 4f": {"electrons_per_atom": 0.2, "centre_eV": -1.81, "lower_mark_eV": -5.0, "upper_mark_eV": -0.2}, "Ni 3d": {"electrons_per_atom": 9.0, "centre_eV": -2.01, "lower_mark_eV": -3.5, "upper_mark_eV": -1.0}, "Ir 5d": {"electrons_per_atom": 8.2, "centre_eV": -2.74, "lower_mark_eV": -4.7, "upper_mark_eV": -0.8}, "Sb 5s": {"electrons_per_atom": 1.6, "centre_eV": -10.15, "lower_mark_eV": -11.6, "upper_mark_eV": -5.2}, "Sb 5p": {"electrons_per_atom": 3.5, "centre_eV": -3.94, "lower_mark_eV": -6.2, "upper_mark_eV": -1.2}}, "states_at_the_fermi_level_per_eV_per_atom": 0.51, "mean_states_per_eV_per_atom_in_ranges_from_the_fermi_level": {"−1.5 to 0 eV": 0.76, "−0.3 to 0 eV": 0.58, "0 to 0.3 eV": 0.48, "0 to 1.5 eV": 0.4}, "shares_at_the_fermi_level_percent": {"Ni 3d": 29, "Ir 5d": 21, "Sb 5p": 20, "La 5d": 17, "La 4f": 3, "Sb 5s": 3, "the rest": 6}, "states_at_the_fermi_level_per_eV_per_atom_of_its_element": {"La 5d": 0.43, "La 4f": 0.085, "Ni 3d": 0.49, "Ir 5d": 1.07, "Sb 5s": 0.037, "Sb 5p": 0.26}}, "ground_state": {"method": "r²SCAN", "program": "our DFT code", "energy_above_hull_meV_per_atom": 33, "magnetic_order": "none"}, "notes_on_the_results": {"notes": ["Part of La 5d lies far down, among the s bands, which pull its lower mark down to −8.3 eV, so that isn't given as a value.", "Within 1.5 eV of the Fermi level the density of states, per eV and atom and averaged over about 0.1 eV, is highest (1.93) at the lower end of that range. Within 1.5 eV of the Fermi level it is lowest (0.27) at +1.05 eV."]}, "run_times": {"this_property": ["Our DFT code, r²SCAN single point with density of states (10 atoms, 256 k-points, 1,575-point k-mesh for the density of states): 41 s on 16 vCPUs (AMD EPYC)."]}}